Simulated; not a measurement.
{"material": "amorphous SiO₂/largely crystalline HfO₂ with an oxide layer of 50% Ce and 50% Y", "family": "dipole layers between amorphous silica and largely crystalline hafnia", "design": {"dopant": "Y", "codopant": "Ce", "share": 50}, "added_cations_1e14_per_cm2": {"Ce": 3.63, "Y": 3.63}, "method": "Learned potentials made this structure. NEP89 quenched the two films, and PET-MAD relaxed them, and then, with every mass set to 25 u, melted the middle of the stack at 5000 K, held it at 3200 K for 4.5 ps, cooled it to 1400 K in 9 ps and then to 100 K, and relaxed it. r²SCAN at 500 eV (PAW, Γ point, dipole correction) then relaxed it for up to 12 steps, towards 0.12 eV/Å. Atoms tagged 0 stayed where the potentials put them, and those tagged 2 moved as one body. The undoped stacks' and crystalline oxides' values were calculated beforehand in the DFT code, with the same PAW files. A threshold shift is the vacuum step of a blank, which is the same stack with a layer of HfO₂, less this stack's.", "check_against_measurements": "This method missed its check: for six elements, differences between mean shifts were 0.32 V off, where 0.25 was allowed and predicting no change gives 0.44. That supports a large change's direction, and not its size. The other quantities are unchecked. No measured shift was compared for Ce. Measured with Y alone, in other stacks: −0.14 V for 0.1 nm of its oxide, and −0.22 V for 0.7 nm (Zheng et al., IEEE Transactions on Electron Devices, 2022).", "limits": "There is no silicon channel, gate metal or fixed charge, and the layer was put at the interface by hand. The potentials have no explicit long-range electrostatics. PET-MAD's energies favour large dipoles more than r²SCAN's do, so it probably exaggerates differences between layers. The slab's free faces can set its gap. The melt's height is fixed by an assumed volume for each oxide, which the added thickness mostly repeats.", "note": "This is one small glass. Its step scatters from glass to glass by 0.6 to 1.2 V, depending on the layer, so only the mean of many is a prediction. A state's shares are as the DFT code divides it among the atoms, and another division would give other shares.", "zero_of_the_shifts": "The blank only adds HfO₂ to HfO₂, which should shift nothing, yet its vacuum step lies 0.26 ± 0.05 V from that of the stack with no layer, for an unknown cause. So the zero of these shifts is unsure by about that much, and those from the blank were mostly more negative than the measured ones.", "threshold_shift_of_all_cells_V": {"mean": -0.413, "standard_error": 0.062, "cells": 125, "mean_from_the_stack_with_no_layer": -0.145}, "r2SCAN": {"vacuum_step_hafnia_less_silica_eV": -1.311, "slab_gap_eV": 1.462, "highest_filled_state_shares": {"O": 0.94, "Si": 0.04, "Hf": 0.0, "Y": 0.0, "Ce": 0.02}, "lowest_empty_state_shares": {"O": 0.04, "Si": 0.0, "Hf": 0.0, "Y": 0.0, "Ce": 0.96}, "threshold_shift_V": 0.343, "largest_force_left_eV_per_angstrom": 0.05, "dopants": {"Ce": {"effective_coordination_number": 5.21, "oxygen_bond_angstrom": 2.228, "share_of_its_oxygens_on_Si": 0.39, "share_of_its_oxygens_on_Hf": 0.57}, "Y": {"effective_coordination_number": 6.12, "oxygen_bond_angstrom": 2.305, "share_of_its_oxygens_on_Si": 0.5, "share_of_its_oxygens_on_Hf": 0.5}}, "Si_O_Si_bridges": 43, "oxygens_on_one_Si": 11, "O_O_bonds": 0}, "structure_from_the_learned_potentials": {"cell_angstrom": [10.5, 10.5, 29.0], "elements": "O O O Si O O Si O O Si Si Si O O Si Si O Si O Si O Si Si Si O O Si O Si O O O Si Si O O Si O O Si O O Si O O O O O O O O O O Si O Si Si O O Si O O O O O O O O Si O O O O Hf Hf O O O O O O O O Hf Hf O O Hf O O O Hf O O O O Hf Hf O O O O Hf O Hf O O O Hf O Hf Hf O O O O O Hf Hf Hf O O O Hf Hf O O Hf O Hf O O O Hf O Hf O O O O Hf O Hf O Y O O Y O O Ce O O Y O O O O O Ce O O Ce Y Ce O", "tags": "0110111100111100010000100000110111010111101111010000110011100111100010102121122122212112121111111122221112222122121112211221221112222211211222111111111111111111111111", "positions_angstrom": [[9.99, 1.163, 5.466], [7.45, 3.628, 10.31], [3.909, 7.347, 10.795], [6.334, 0.602, 7.256], [10.36, 8.553, 9.429], [8.94, 5.569, 10.226], [3.693, 6.004, 11.647], [8.366, 8.564, 13.42], [8.33, 4.993, 7.959], [7.31, 4.896, 9.223], [10.38, 1.774, 9.389], [4.036, 8.623, 9.85], [7.911, 9.598, 11.078], [0.003, 3.118, 10.301], [10.016, 8.405, 7.847], [2.273, 7.023, 7.076], [2.165, 5.665, 6.178], [6.475, 6.267, 11.729], [5.89, 4.426, 8.542], [10.462, 2.546, 6.256], [2.137, 4.033, 8.248], [7.879, 7.685, 6.033], [4.696, 2.672, 13.453], [8.198, 4.75, 6.342], [9.816, 9.944, 7.346], [5.176, 10.099, 6.704], [4.969, 8.501, 6.926], [7.59, 0.715, 6.238], [7.233, 2.725, 11.596], [6.614, 6.116, 10.129], [8.616, 7.689, 7.471], [5.152, 2.178, 14.955], [10.195, 4.668, 10.653], [7.155, 9.102, 12.486], [2.608, 6.528, 8.601], [10.062, 0.671, 13.893], [9.007, 10.452, 6.021], [4.259, 1.524, 12.402], [3.306, 4.827, 10.571], [7.615, 0.355, 10.072], [4.57, 9.835, 10.841], [3.49, 7.952, 6.482], [9.564, 2.205, 13.759], [6.304, 7.849, 11.989], [8.942, 1.143, 9.724], [3.383, 9.871, 13.4], [8.546, 9.016, 5.269], [5.11, 5.605, 12.306], [6.987, 0.029, 8.621], [0.841, 7.789, 7.126], [8.214, 6.169, 5.499], [1.482, 3.083, 5.895], [2.514, 9.118, 9.465], [4.522, 10.411, 12.383], [6.249, 7.796, 6.188], [5.566, 3.624, 7.144], [2.29, 5.167, 9.372], [5.228, 0.546, 17.938], [0.908, 0.588, 9.838], [2.477, 4.132, 6.663], [10.492, 2.224, 7.838], [6.702, 1.321, 10.995], [2.562, 6.271, 12.739], [0.803, 9.011, 11.654], [8.63, 2.61, 12.453], [5.664, 2.043, 7.456], [4.088, 3.887, 6.515], [4.992, 8.235, 8.515], [1.067, 9.486, 10.128], [6.736, 4.058, 6.095], [0.876, 5.546, 9.984], [9.41, 3.754, 5.912], [3.703, 0.316, 21.717], [9.204, 0.259, 19.534], [2.291, 5.572, 22.202], [2.659, 4.043, 18.061], [2.298, 7.41, 18.098], [8.912, 2.074, 23.681], [8.914, 9.07, 23.682], [10.408, 7.148, 17.097], [1.176, 0.323, 21.916], [6.427, 3.824, 21.917], [0.854, 9.074, 23.728], [6.544, 5.357, 18.113], [10.207, 0.322, 23.309], [10.398, 9.281, 15.691], [7.672, 5.772, 12.713], [2.292, 9.072, 22.202], [8.76, 5.658, 15.384], [8.912, 5.574, 23.684], [7.388, 7.239, 18.136], [9.242, 3.853, 19.54], [7.818, 2.029, 20.111], [1.947, 5.266, 15.978], [7.757, 5.488, 20.026], [5.07, 2.029, 20.035], [3.612, 7.375, 19.629], [6.457, 2.058, 18.629], [8.955, 7.317, 21.724], [3.662, 9.07, 23.675], [8.955, 0.318, 21.726], [0.853, 2.073, 23.73], [1.044, 9.013, 17.429], [5.007, 8.844, 19.259], [1.196, 5.624, 17.954], [6.428, 0.325, 21.916], [3.702, 3.82, 21.718], [1.174, 3.822, 21.914], [4.955, 7.322, 23.303], [2.627, 9.097, 20.195], [7.543, 9.074, 22.209], [2.29, 2.074, 22.201], [7.801, 9.143, 20.029], [6.101, 2.073, 23.73], [2.515, 5.556, 20.073], [0.128, 7.316, 13.904], [10.276, 2.025, 19.719], [4.955, 0.322, 23.302], [10.207, 3.822, 23.308], [9.22, 7.627, 15.421], [10.383, 0.417, 17.644], [1.177, 7.322, 21.916], [6.428, 7.324, 21.918], [3.887, 3.847, 19.636], [4.955, 3.822, 23.303], [6.102, 5.572, 23.731], [7.766, 3.7, 18.109], [6.51, 9.174, 17.815], [0.04, 3.865, 17.896], [7.542, 2.074, 22.208], [3.66, 2.071, 23.672], [3.662, 5.574, 23.673], [0.855, 5.571, 23.728], [10.207, 7.322, 23.308], [7.764, 0.46, 17.998], [8.918, 7.349, 19.576], [3.704, 7.318, 21.717], [2.602, 2.075, 19.956], [10.225, 8.925, 19.212], [8.952, 3.821, 21.726], [7.542, 5.573, 22.21], [6.102, 9.075, 23.73], [3.877, 0.196, 19.593], [6.038, 10.141, 13.058], [3.865, 3.856, 16.09], [10.383, 5.12, 12.214], [3.584, 3.796, 13.816], [8.921, 0.366, 15.953], [5.974, 5.158, 16.13], [2.312, 9.251, 15.803], [7.363, 4.45, 14.596], [5.198, 8.986, 16.376], [7.871, 8.965, 16.206], [9.628, 7.23, 11.888], [10.24, 5.771, 19.484], [8.479, 2.409, 15.01], [0.305, 3.189, 14.004], [2.533, 10.496, 18.08], [2.705, 1.96, 16.278], [1.299, 5.076, 13.959], [5.208, 3.57, 18.017], [6.141, 3.216, 12.746], [3.946, 0.077, 15.908], [1.182, 9.426, 13.822], [1.358, 2.08, 18.031], [4.954, 5.77, 19.262]]}, "structure_after_r2SCAN": {"cell_angstrom": [10.5, 10.5, 29.0], "elements": "O O O Si O O Si O O Si Si Si O O Si Si O Si O Si O Si Si Si O O Si O Si O O O Si Si O O Si O O Si O O Si O O O O O O O O O O Si O Si Si O O Si O O O O O O O O Si O O O O Hf Hf O O O O O O O O Hf Hf O O Hf O O O Hf O O O O Hf Hf O O O O Hf O Hf O O O Hf O Hf Hf O O O O O Hf Hf Hf O O O Hf Hf O O Hf O Hf O O O Hf O Hf O O O O Hf O Hf O Y O O Y O O Ce O O Y O O O O O Ce O O Ce Y Ce O", "tags": "0110111100111100010000100000110111010111101111010000110011100111100010102121122122212112121111111122221112222122121112211221221112222211211222111111111111111111111111", "positions_angstrom": [[9.99, 1.163, 5.466], [7.594, 3.52, 10.129], [3.915, 7.388, 10.792], [6.334, 0.602, 7.256], [10.373, 8.552, 9.418], [8.905, 5.571, 10.205], [3.652, 6.072, 11.664], [8.461, 8.49, 13.329], [8.33, 4.993, 7.959], [7.31, 4.896, 9.223], [10.405, 1.742, 9.374], [4.061, 8.635, 9.824], [7.94, 9.507, 11.016], [0.01, 3.09, 10.273], [10.016, 8.405, 7.847], [2.273, 7.023, 7.076], [2.165, 5.665, 6.178], [6.441, 6.222, 11.785], [5.89, 4.426, 8.542], [10.462, 2.546, 6.256], [2.137, 4.033, 8.248], [7.879, 7.685, 6.033], [4.805, 2.76, 13.242], [8.198, 4.75, 6.342], [9.816, 9.944, 7.346], [5.176, 10.099, 6.704], [4.969, 8.501, 6.926], [7.59, 0.715, 6.238], [7.301, 2.684, 11.44], [6.558, 6.017, 10.196], [8.616, 7.689, 7.471], [5.504, 2.487, 14.709], [10.159, 4.638, 10.593], [7.225, 9.039, 12.447], [2.608, 6.528, 8.601], [10.175, 0.49, 13.661], [9.007, 10.452, 6.021], [4.35, 1.479, 12.384], [3.244, 4.874, 10.61], [7.658, 0.286, 10.047], [4.664, 9.847, 10.764], [3.49, 7.952, 6.482], [9.701, 2.035, 13.563], [6.319, 7.812, 12.002], [9.009, 1.056, 9.727], [3.51, 9.769, 13.287], [8.546, 9.016, 5.269], [5.04, 5.664, 12.371], [6.987, 0.029, 8.621], [0.841, 7.789, 7.126], [8.214, 6.169, 5.499], [1.482, 3.083, 5.895], [2.554, 9.135, 9.411], [4.638, 10.379, 12.308], [6.249, 7.796, 6.188], [5.566, 3.624, 7.144], [2.265, 5.174, 9.369], [5.412, 0.404, 17.638], [0.965, 0.583, 9.811], [2.477, 4.132, 6.663], [10.492, 2.224, 7.838], [6.743, 1.258, 10.952], [2.503, 6.395, 12.724], [0.874, 8.937, 11.579], [8.643, 2.533, 12.373], [5.664, 2.043, 7.456], [4.088, 3.887, 6.515], [4.992, 8.235, 8.515], [1.11, 9.475, 10.079], [6.736, 4.058, 6.095], [0.82, 5.547, 9.927], [9.41, 3.754, 5.912], [3.891, 0.167, 21.375], [9.397, 0.131, 19.231], [2.478, 5.424, 21.86], [2.824, 3.88, 17.784], [2.45, 7.259, 17.816], [9.099, 1.925, 23.34], [9.101, 8.921, 23.341], [10.367, 7.028, 17.156], [1.363, 0.174, 21.575], [6.614, 3.675, 21.575], [1.041, 8.925, 23.387], [6.726, 5.23, 17.858], [10.395, 0.173, 22.967], [10.534, 9.026, 15.547], [7.653, 5.697, 12.726], [2.479, 8.924, 21.86], [8.938, 5.422, 15.262], [9.1, 5.425, 23.342], [7.581, 7.083, 17.793], [9.407, 3.687, 19.222], [8.011, 1.904, 19.776], [2.031, 5.198, 15.812], [7.936, 5.339, 19.67], [5.275, 1.893, 19.726], [3.807, 7.248, 19.312], [6.645, 1.926, 18.298], [9.142, 7.168, 21.382], [3.849, 8.921, 23.333], [9.143, 0.169, 21.384], [1.04, 1.925, 23.388], [1.22, 8.873, 17.258], [5.188, 8.713, 19.007], [1.392, 5.448, 17.841], [6.615, 0.176, 21.574], [3.89, 3.671, 21.377], [1.362, 3.674, 21.572], [5.142, 7.174, 22.962], [2.797, 8.96, 19.848], [7.731, 8.925, 21.868], [2.477, 1.925, 21.859], [7.983, 8.979, 19.632], [6.288, 1.924, 23.388], [2.672, 5.416, 19.726], [0.142, 7.145, 13.8], [10.477, 1.888, 19.404], [5.142, 0.173, 22.96], [10.395, 3.673, 22.966], [9.282, 7.418, 15.33], [10.568, 0.26, 17.374], [1.364, 7.173, 21.574], [6.616, 7.175, 21.576], [4.083, 3.674, 19.321], [5.142, 3.673, 22.961], [6.289, 5.423, 23.389], [7.935, 3.555, 17.758], [6.706, 9.038, 17.595], [0.212, 3.742, 17.612], [7.729, 1.925, 21.866], [3.848, 1.922, 23.33], [3.849, 5.425, 23.332], [1.042, 5.423, 23.386], [10.395, 7.173, 22.966], [7.946, 0.335, 17.694], [9.197, 7.193, 19.156], [3.892, 7.169, 21.375], [2.794, 1.92, 19.616], [10.471, 8.848, 19.062], [9.14, 3.672, 21.384], [7.73, 5.424, 21.868], [6.289, 8.926, 23.388], [4.062, 0.067, 19.28], [6.139, 10.12, 13.022], [4.019, 3.857, 15.852], [10.334, 5.051, 12.154], [3.59, 3.762, 13.612], [9.095, 0.168, 15.691], [6.119, 5.127, 15.882], [2.468, 9.048, 15.617], [7.478, 4.218, 14.472], [5.309, 8.786, 16.195], [7.968, 8.837, 15.961], [9.671, 7.206, 11.769], [10.441, 5.552, 19.345], [8.696, 2.239, 14.875], [0.466, 2.993, 13.718], [2.715, 10.374, 17.772], [2.989, 1.838, 15.997], [1.3, 4.969, 13.834], [5.388, 3.441, 17.718], [6.159, 3.325, 12.426], [4.1, -0.129, 15.683], [1.34, 9.156, 13.699], [1.535, 1.938, 17.695], [5.117, 5.628, 18.971]]}, "run_times": ["melt and quench of 2 cells with the learned potential PET-MAD, 64 runs (166 atoms): 2,122 to 6,489 s each on 4 vCPUs (AMD EPYC, Intel Xeon).", "r²SCAN relaxation, 128 runs (166 atoms): 437 to 18,633 s each on 16 vCPUs (AMD EPYC, Intel Xeon).", "HSE06 single point, 4 runs (166 atoms): 492 to 839 s each on 16 vCPUs (AMD EPYC)."]}